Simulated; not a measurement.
{"fragment": "SiN(CH3)2", "formula": "SiC2H6N", "face": "IrSi(011)", "about": "Part of a network of reactions for the thermal atomic layer deposition of IrSi on itself. The slab was cut from the crystal at rev-vdW-DF2's lattice (a = 5.556, b = 3.295, c = 6.265 Å), and is 7.4 Å thick, with its lowest 50% of atoms held and Si outermost. In rev-vdW-DF2 it had the lowest surface energy, by only 1 to 3%, of 38 endings of 9 low-index faces that aren't polar, each in its smallest cell, at chemical potentials midway between those of the film's equilibria with its two neighbouring solids. In rev-vdW-DF2's tests of this slab with Cl, CO and an adatom, a finer k-mesh than the energies' moved an energy of adsorption by up to 0.03 eV (1.6%), and more held layers by 0.07 eV (4.1%), where the percentages are of those energies' mean size.", "method": "Plane-wave PAW DFT. rev-vdW-DF2 made the structures and vibrations, from starts that learned potentials proposed, and r²SCAN+rVV10, optB88-vdW and RPBE are single points on those structures. optB88-vdW is close kin to rev-vdW-DF2, so their agreement shows little, and RPBE has no dispersion, so it binds large fragments too weakly. A star marks what is adsorbed. Each fragment is alone in its cell on a clean face, where a film that grows is crowded and rough. Energies are electronic, with no zero-point energy unless they say so. The slab is Ir48Si48, with its lowest 48 atoms held, in a cell of 1.57 nm² by 25 Å, with a dipole correction. Its k-mesh is 2×2 shifted for structures and 2×2 shifted for energies, which are extrapolated from a Gaussian smearing of 0.2 eV. Each energy had a search for lower electronic states. rev-vdW-DF2's also tested for a magnet, and the other methods have spin only where it found one. Free molecules and solids were relaxed in rev-vdW-DF2 too, in cells and meshes of their own, and each method has one cutoff for them and the slab. Atoms count as bonded within 1.22 times the sum of their covalent radii plus 0.1 Å, and hollows of different stacking aren't told apart. Wavenumbers are with the slab held still, so by the reduced mass the stretch of a bond to one of its atoms is too low, by up to about half where that atom is much the lighter.", "search": "The learned potential PET-MAD relaxed 112 starts, which were made by docking it at random sites. It then tried 64 changes to the lowest. Another learned potential relaxed 144 more starts. DFT relaxed 5 of the proposed structures.", "known_errors": ["Against 9 binding energies of H, O and small molecules on Ru, Rh and Ir, derived from measurements, the mean absolute error was 0.33 eV (29% of the mean size) in rev-vdW-DF2, 0.49 (43%) in r²SCAN+rVV10, 0.33 (29%) in optB88-vdW and 0.29 (25%) in RPBE. In rev-vdW-DF2, all of them were too strong. RPBE's error is mostly that of NH₃ and two alkanes, which it binds too weakly or not at all. In rev-vdW-DF2, 7 differences between them of over 0.2 eV (0.61 on average) were 25% off, and 100% had the right sign. So rev-vdW-DF2 missed our pass mark (0.2 eV and 25%, with differences under 50% off and 85% right in sign). Trends between faces are barely tested. No measured case had a halogen, a precursor or a large ligand, or was on Mo or a compound.", "A random 75 early fragments were searched again, about three times as hard and from another seed. In rev-vdW-DF2 that found a state over 0.1 eV lower (3% of a mean formation energy) in 6 of them, by at most 0.8 eV. The larger ones among them had had about 50 to 65 starts on PET-MAD, where later ones have 112."], "formation_energy_eV": {"reaction": "2 CH4(g) + NH3(g) + SiH4(g) → SiN(CH3)2* + 4.5 H2(g)", "rev-vdW-DF2": -0.09, "r²SCAN+rVV10": 0.09, "optB88-vdW": -0.04, "RPBE": 1.37, "range": "1.46 eV, 367% of their mean size (0.18 eV without RPBE)", "signs": "differ"}, "in_rev-vdW-DF2": {"bonded": "N to 1 Si; Si to 2 Ir and 1 Si", "bonds_to_the_slab_Å": {"N5–Si(s)": [1.88], "Si10–Ir(s)": [2.36, 2.42], "Si10–Si(s)": [2.88]}, "own_bonds_Å": {"C1–N5": 1.49, "N5–C6": 1.48, "N5–Si10": 2.06}, "bader_charge_e": 0.28, "bader_charges_e": {"C1": 0.28, "N5": -1.47, "C6": 0.28, "Si10": 1.03}, "work_function_eV": {"clean": 4.95, "with_it": 4.39}, "d_band_centre_of_the_bonded_atoms_when_clean_eV": -2.11, "largest_move_of_a_slab_atom_Å": 0.25, "poses_and_their_eV_above_it_on_the_structures_mesh": [["N to 1 Si; Si to 2 Ir and 1 Si", 0.0], ["N to 1 Si; Si to 3 Ir and 2 Si", 0.15], ["N to 1 Si; Si to 2 Ir and 1 Si", 0.17], ["Si to 3 Ir and 2 Si", 0.17], ["Si to 2 Ir and 1 Si", 0.45]], "structure_Å": "C1 0.00 0.00 2.83; H2 0.60 -0.01 3.75; H3 -1.06 -0.20 3.07; H4 0.07 0.99 2.36; N5 0.50 -1.04 1.89; C6 0.39 -2.37 2.53; H7 0.78 -3.14 1.85; H8 -0.66 -2.60 2.78; H9 0.99 -2.38 3.46; Si10 2.41 -0.51 1.36; Si(s) -0.17 -0.85 0.14; Ir(s) 1.77 0.40 -0.72; Ir(s) 3.78 -1.54 -0.35"}, "run_times": ["a search for a fragment's poses with the learned potential PET-MAD (106 atoms): 723 s on 16 vCPUs (AMD EPYC).", "relaxations with a learned potential, and not DFT (106 atoms): 23 s on one shared H100.", "rev-vdW-DF2 relaxation of a slab, 6 runs (96 to 106 atoms): 55 to 1,538 s each on 16 vCPUs (AMD EPYC, Intel Xeon).", "rev-vdW-DF2 single point on a slab, with a search for lower electronic states, 3 runs (96 to 106 atoms): 29 to 528 s each on 16 vCPUs (AMD EPYC, Intel Xeon).", "r²SCAN+rVV10 single point on a slab, with a search for lower electronic states, 2 runs (96 to 106 atoms): 116 to 176 s each on 16 vCPUs (AMD EPYC).", "optB88-vdW single point on a slab, with a search for lower electronic states, 2 runs (96 to 106 atoms): 31 to 122 s each on 16 vCPUs (AMD EPYC, Intel Xeon).", "RPBE single point on a slab, with a search for lower electronic states, 2 runs (96 to 106 atoms): 21 to 48 s each on 16 vCPUs (AMD EPYC, Intel Xeon).", "rev-vdW-DF2 force constants of an adsorbate by finite differences in the DFT code, 2 runs (106 atoms): 622 to 1,036 s each on 16 vCPUs (AMD EPYC, Intel Xeon)."]}